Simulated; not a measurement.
{"material": "Au(111) on LaPO₄(010) (monazite structure)", "family": "metal films on oxides and halides", "design": {"metal": "Au(111)", "substrate": "LaPO4(010)"}, "interface": "Au(111) on LaPO₄(010) (monazite structure)", "metal_structure": "fcc", "model": "A clean film on a clean face, at 0 K. It is strained to a common cell with at least six of its atoms to a layer, and never to a smaller one or a multiple of that, even where the two lattices match, so it usually meets the face at many different sites. The work of adhesion is the work to part them, or twice the metal's surface energy if that is less. The contact angle follows from it by the Young–Dupré equation.", "method": "r²SCAN+rVV10 with PAW at 450 eV, in the DFT code. The learned potential PET-MAD searched for the face's reconstruction and the film's placing, and DFT relaxed the lowest that it found, with the ceramic's lower half held and the film's outer layers rigid. There is no dipole correction. Each material's crystal and surface energy, and an insulator's band edges, were calculated once beforehand, and aren't among this design's timed runs.", "check_against_measurements": {"summary": "The work of adhesion was compared with published wetting, mostly read at second hand (Harding 1970, Ogino 1973, Li 1992, Gladkikh 2015, and others). Nearly all is of liquid drops, whose works were divided by 0.78, the median ratio of the liquids' measured tensions to the calculated surface energies. On 46 pairs, changes were 0.73 J/m² off, against 0.84 for predicting none, but changes of substrate alone were no better than predicting none, and Fe, Co and Ni on silica came out about 1 J/m² too low. So the least change is supported only for a change of metal. A single contact angle, fitted to all pairs, does better, at 0.60. Pairs that reacted in the laboratory were left out, though some are allowed here, such as Ti on MgO. The angle was not scored, and the height and the barrier are unchecked. Three pairs that were found later, on Y₂O₃ and BaTiO₃, were missed by 0.4 to 0.6 J/m², and leave those figures nearly as they are. Only 16 of the listed crystals were compared, so the rest are unchecked, as are films of Sb, Bi and compounds.", "properties": {"work of adhesion": {"bar": "missed, with an error in a change of 0.73 J/m² where at most 0.45 was allowed, and 73% of signs right where 80% were needed", "least_change_taken_as_resolved": "0.8 J/m²"}}, "failed": {"a work of adhesion's change between two substrates": "an error in a change of 0.68 J/m², against a bar of 0.45 and 0.60 for predicting no change"}}, "work_of_adhesion_J_per_m2": 0.51, "work_to_part_J_per_m2": 0.51, "work_to_part_before_sides_relax_J_per_m2": 0.54, "work_to_part_by_PET_MAD_J_per_m2": 0.13, "given_back_as_sides_relax_J_per_m2": {"film": 0.01, "ceramic": 0.03}, "contact_angle_degrees": 126, "metal_surface_energy_J_per_m2": 1.22, "ceramic_surface_energy_mean_of_both_faces_J_per_m2": 0.8, "first_layer_above_highest_ceramic_atom_angstrom": 2.31, "first_layer_to_nearest_ceramic_atom": {"Au–O": {"least_angstrom": 2.45, "mean_angstrom": 3.29, "film_atoms": 12, "film_atoms_near_the_least": 2, "near_means_within_angstrom": 0.35}, "Au–La": {"least_angstrom": 3.38, "mean_angstrom": 4.16, "film_atoms": 12, "film_atoms_near_the_least": 2, "near_means_within_angstrom": 0.35}, "Au–P": {"least_angstrom": 3.44, "mean_angstrom": 4.19, "film_atoms": 12, "film_atoms_near_the_least": 3, "near_means_within_angstrom": 0.35}}, "in_the_top_angstrom_of_a_cell_of_the_bare_face": "2 O and 1 P", "area_angstrom2": 86.2, "film_principal_strains": [0.0451, -0.0555], "angle_as_laid_between_film_shortest_in_plane_bond_and_face_shortest_repeat_degrees": 11.0, "k_mesh": [3, 3, 1], "electron_barrier_with_HSE06_edges_eV": 4.38, "ceramic_HSE06_gap_on_its_mesh_eV": 7.56, "barrier_range_over_the_middle_atoms_eV": 0.29, "barrier_definition": "The bulk's HSE06 conduction edge, lined up on the electrostatic potential at the slab's middle atoms, less the slab's r²SCAN+rVV10 Fermi level. The range is the span of those atoms' line-ups. That span is between single sites of a thin, relaxed slab, and isn't the mean's error. In 173 test designs the innermost atoms alone moved the mean by at most about 0.25 eV.", "bulk_HSE06_and_r2SCAN_edges_seconds_on_16_CPUs": 391, "crystals": ["LaPO₄ is indexed in P21/c, with a = 6.492 Å, b = 7.067 Å, c = 8.277 Å, β = 126.6°, as DFT relaxed it. It started from the Crystallography Open Database's entry 9001647, which PET-MAD relaxed first."], "structure_relaxed_by_PET_MAD": {"cell_angstrom": [[-8.277, 0.0, 0.0], [-0.528, -10.419, 0.0], [0.0, 0.0, 34.455]], "elements": ["O", "O", "O", "O", "La", "La", "P", "P", "O", "O", "O", "O", "O", "O", "O", "O", "P", "P", "La", "La", "O", "O", "O", "O", "O", "O", "O", "O", "La", "La", "P", "P", "O", "O", "O", "O", "O", "O", "O", "O", "P", "P", "La", "La", "O", "O", "O", "O", "O", "O", "O", "O", "La", "La", "P", "P", "O", "O", "O", "O", "O", "O", "O", "O", "P", "P", "La", "La", "O", "O", "O", "O", "O", "O", "O", "O", "La", "La", "P", "P", "O", "O", "O", "O", "O", "O", "O", "O", "P", "P", "La", "La", "O", "O", "O", "O", "Au", "Au", "Au", "Au", "Au", "Au", "Au", "Au", "Au", "Au", "Au", "Au", "Au", "Au", "Au", "Au", "Au", "Au", "Au", "Au", "Au", "Au", "Au", "Au", "Au", "Au", "Au", "Au", "Au", "Au", "Au", "Au", "Au", "Au", "Au", "Au", "Au", "Au", "Au", "Au", "Au", "Au", "Au", "Au", "Au", "Au", "Au", "Au"], "positions_angstrom": [[-5.61, -0.474, 5.5], [-1.736, -5.684, 5.5], [-3.218, -1.29, 6.146], [-7.62, -6.499, 6.146], [-7.26, -9.073, 6.584], [-2.857, -3.864, 6.584], [-4.724, -1.242, 6.48], [-0.849, -6.452, 6.48], [-0.38, -0.24, 6.805], [-4.782, -5.45, 6.805], [-5.141, -2.728, 6.654], [-1.267, -7.938, 6.654], [-5.122, -8.014, 6.962], [-0.72, -2.805, 6.962], [-4.801, -0.417, 7.815], [-0.926, -5.627, 7.815], [-4.79, -6.699, 7.71], [-0.388, -1.489, 7.71], [-3.034, -9.479, 7.718], [-6.908, -4.27, 7.718], [-3.403, -6.979, 8.296], [-7.277, -1.769, 8.296], [-1.446, -1.162, 8.793], [-5.848, -6.371, 8.793], [-7.438, -9.247, 8.957], [-3.036, -4.038, 8.957], [-5.453, -3.491, 9.569], [-1.579, -8.7, 9.569], [-5.795, -0.864, 10.035], [-1.92, -6.073, 10.035], [-4.0, -3.548, 10.058], [-8.402, -8.757, 10.058], [-4.081, -9.74, 10.044], [-7.956, -4.531, 10.044], [-3.657, -2.124, 10.494], [-8.059, -7.334, 10.494], [-3.864, -7.331, 10.982], [-7.739, -2.122, 10.982], [-8.297, -9.798, 11.201], [-3.894, -4.588, 11.201], [-4.237, -8.786, 11.26], [-8.111, -3.577, 11.26], [-1.649, -0.934, 11.27], [-6.051, -6.144, 11.27], [-5.743, -8.741, 11.612], [-1.34, -3.531, 11.612], [-3.351, -9.386, 12.364], [-7.226, -4.177, 12.364], [-5.454, -1.033, 12.478], [-1.58, -6.242, 12.478], [-3.062, -1.681, 13.225], [-7.465, -6.887, 13.227], [-7.152, -9.491, 13.6], [-2.751, -4.281, 13.597], [-4.564, -1.622, 13.585], [-0.69, -6.832, 13.585], [-0.527, -0.605, 13.649], [-4.929, -5.815, 13.659], [-4.938, -3.075, 13.87], [-1.062, -8.285, 13.87], [-5.151, -8.272, 14.377], [-0.746, -3.062, 14.376], [-4.712, -0.662, 14.794], [-0.84, -5.872, 14.794], [-4.808, -6.846, 14.814], [-0.406, -1.634, 14.805], [-3.001, -9.54, 14.82], [-6.874, -4.336, 14.816], [-3.337, -6.9, 15.254], [-7.213, -1.68, 15.248], [-1.348, -1.139, 15.915], [-5.747, -6.353, 15.927], [-7.38, -9.255, 16.067], [-2.992, -4.052, 16.058], [-5.425, -3.409, 16.563], [-1.537, -8.618, 16.567], [-5.802, -0.926, 17.155], [-1.918, -6.133, 17.153], [-4.033, -3.689, 17.149], [-8.424, -8.898, 17.159], [-4.019, -9.99, 17.023], [-7.886, -4.793, 17.012], [-3.69, -2.359, 17.859], [-8.081, -7.576, 17.88], [-3.732, -7.632, 18.089], [-7.617, -2.437, 18.082], [-8.443, -10.139, 18.072], [-4.051, -4.919, 18.074], [-4.114, -9.112, 18.308], [-8.015, -3.914, 18.291], [-1.56, -1.31, 18.356], [-5.953, -6.509, 18.381], [-5.608, -9.11, 18.678], [-1.244, -3.904, 18.615], [-3.178, -9.795, 19.313], [-7.129, -4.602, 19.335], [-8.48, -14.63, 21.773], [-10.033, -17.22, 21.626], [-8.256, -9.419, 21.651], [-9.726, -11.992, 21.64], [-11.234, -14.626, 21.676], [-12.799, -17.163, 21.661], [-11.012, -9.349, 21.747], [-12.486, -12.046, 21.703], [-5.712, -14.583, 21.701], [-7.271, -17.295, 21.686], [-5.502, -9.452, 21.73], [-6.967, -11.991, 21.619], [-7.091, -13.679, 24.15], [-8.627, -16.313, 24.151], [-6.854, -8.49, 24.174], [-8.35, -11.088, 24.141], [-9.849, -13.684, 24.144], [-11.381, -16.297, 24.148], [-9.61, -8.484, 24.133], [-11.106, -11.084, 24.142], [-12.606, -13.692, 24.172], [-5.87, -16.291, 24.146], [-12.371, -8.469, 24.147], [-5.591, -11.094, 24.159], [-5.701, -12.788, 26.588], [-7.212, -15.393, 26.588], [-5.437, -7.579, 26.588], [-6.948, -10.184, 26.588], [-8.46, -12.788, 26.588], [-9.971, -15.393, 26.588], [-8.196, -7.579, 26.588], [-9.707, -10.184, 26.588], [-11.219, -12.788, 26.588], [-12.73, -15.393, 26.588], [-10.955, -7.579, 26.588], [-12.466, -10.184, 26.588], [-8.548, -14.525, 28.955], [-10.059, -17.13, 28.955], [-8.284, -9.315, 28.955], [-9.795, -11.92, 28.955], [-11.307, -14.525, 28.955], [-12.818, -17.13, 28.955], [-11.043, -9.315, 28.955], [-12.554, -11.92, 28.955], [-5.789, -14.525, 28.955], [-7.3, -17.13, 28.955], [-5.525, -9.315, 28.955], [-7.036, -11.92, 28.955]]}, "structure_relaxed_by_DFT": {"cell_angstrom": [[-8.277, 0.0, 0.0], [-0.528, -10.419, 0.0], [0.0, 0.0, 34.455]], "elements": ["O", "O", "O", "O", "La", "La", "P", "P", "O", "O", "O", "O", "O", "O", "O", "O", "P", "P", "La", "La", "O", "O", "O", "O", "O", "O", "O", "O", "La", "La", "P", "P", "O", "O", "O", "O", "O", "O", "O", "O", "P", "P", "La", "La", "O", "O", "O", "O", "O", "O", "O", "O", "La", "La", "P", "P", "O", "O", "O", "O", "O", "O", "O", "O", "P", "P", "La", "La", "O", "O", "O", "O", "O", "O", "O", "O", "La", "La", "P", "P", "O", "O", "O", "O", "O", "O", "O", "O", "P", "P", "La", "La", "O", "O", "O", "O", "Au", "Au", "Au", "Au", "Au", "Au", "Au", "Au", "Au", "Au", "Au", "Au", "Au", "Au", "Au", "Au", "Au", "Au", "Au", "Au", "Au", "Au", "Au", "Au", "Au", "Au", "Au", "Au", "Au", "Au", "Au", "Au", "Au", "Au", "Au", "Au", "Au", "Au", "Au", "Au", "Au", "Au", "Au", "Au", "Au", "Au", "Au", "Au"], "positions_angstrom": [[-5.61, -0.474, 5.5], [-1.736, -5.684, 5.5], [-3.218, -1.29, 6.146], [-7.62, -6.499, 6.146], [-7.26, -9.073, 6.584], [-2.857, -3.864, 6.584], [-4.724, -1.242, 6.48], [-0.849, -6.452, 6.48], [-0.38, -0.24, 6.805], [-4.782, -5.45, 6.805], [-5.141, -2.728, 6.654], [-1.267, -7.938, 6.654], [-5.122, -8.014, 6.962], [-0.72, -2.805, 6.962], [-4.801, -0.417, 7.815], [-0.926, -5.627, 7.815], [-4.79, -6.699, 7.71], [-0.388, -1.489, 7.71], [-3.034, -9.479, 7.718], [-6.908, -4.27, 7.718], [-3.403, -6.979, 8.296], [-7.277, -1.769, 8.296], [-1.446, -1.162, 8.793], [-5.848, -6.371, 8.793], [-7.438, -9.247, 8.957], [-3.036, -4.038, 8.957], [-5.453, -3.491, 9.569], [-1.579, -8.7, 9.569], [-5.795, -0.864, 10.035], [-1.92, -6.073, 10.035], [-4.0, -3.548, 10.058], [-8.402, -8.757, 10.058], [-4.081, -9.74, 10.044], [-7.956, -4.531, 10.044], [-3.657, -2.124, 10.494], [-8.059, -7.334, 10.494], [-3.864, -7.331, 10.982], [-7.739, -2.122, 10.982], [-8.297, -9.798, 11.201], [-3.894, -4.588, 11.201], [-4.237, -8.786, 11.26], [-8.111, -3.577, 11.26], [-1.649, -0.934, 11.27], [-6.051, -6.144, 11.27], [-5.743, -8.741, 11.612], [-1.34, -3.531, 11.612], [-3.351, -9.386, 12.364], [-7.226, -4.177, 12.364], [-5.454, -1.033, 12.478], [-1.58, -6.242, 12.478], [-3.063, -1.678, 13.233], [-7.467, -6.886, 13.235], [-7.156, -9.481, 13.585], [-2.755, -4.271, 13.583], [-4.568, -1.625, 13.586], [-0.695, -6.834, 13.587], [-0.522, -0.612, 13.662], [-4.925, -5.821, 13.671], [-4.941, -3.079, 13.877], [-1.066, -8.288, 13.879], [-5.16, -8.283, 14.38], [-0.755, -3.074, 14.378], [-4.723, -0.665, 14.798], [-0.853, -5.874, 14.797], [-4.815, -6.859, 14.82], [-0.412, -1.648, 14.811], [-3.004, -9.542, 14.812], [-6.875, -4.338, 14.809], [-3.349, -6.923, 15.278], [-7.225, -1.705, 15.275], [-1.359, -1.151, 15.921], [-5.757, -6.363, 15.933], [-7.377, -9.254, 16.076], [-2.992, -4.051, 16.069], [-5.423, -3.411, 16.579], [-1.539, -8.632, 16.586], [-5.792, -0.931, 17.136], [-1.92, -6.136, 17.132], [-4.032, -3.695, 17.161], [-8.422, -8.908, 17.167], [-4.034, -9.976, 17.039], [-7.888, -4.783, 17.024], [-3.685, -2.368, 17.884], [-8.079, -7.583, 17.895], [-3.714, -7.633, 18.132], [-7.597, -2.444, 18.132], [-8.424, -10.144, 18.088], [-4.046, -4.926, 18.088], [-4.098, -9.116, 18.332], [-8.008, -3.923, 18.311], [-1.545, -1.331, 18.346], [-5.953, -6.53, 18.374], [-5.582, -9.115, 18.751], [-1.234, -3.907, 18.652], [-3.143, -9.815, 19.312], [-7.127, -4.636, 19.345], [-8.425, -14.696, 21.726], [-9.978, -17.276, 21.638], [-8.244, -9.483, 21.609], [-9.708, -12.062, 21.652], [-11.182, -14.67, 21.594], [-12.744, -17.201, 21.607], [-11.001, -9.404, 21.689], [-12.468, -12.109, 21.641], [-5.653, -14.637, 21.667], [-7.212, -17.36, 21.695], [-5.494, -9.523, 21.654], [-6.956, -12.055, 21.63], [-7.072, -13.703, 24.051], [-8.607, -16.337, 24.058], [-6.852, -8.534, 24.069], [-8.338, -11.111, 24.05], [-9.834, -13.723, 24.047], [-11.364, -16.315, 24.038], [-9.611, -8.511, 24.039], [-11.1, -11.101, 24.042], [-12.584, -13.715, 24.064], [-5.849, -16.31, 24.049], [-12.372, -8.491, 24.029], [-5.574, -11.117, 24.045], [-5.728, -12.758, 26.398], [-7.239, -15.363, 26.398], [-5.464, -7.549, 26.398], [-6.975, -10.154, 26.398], [-8.486, -12.758, 26.398], [-9.998, -15.363, 26.398], [-8.222, -7.549, 26.398], [-9.734, -10.154, 26.398], [-11.246, -12.758, 26.398], [-12.757, -15.363, 26.398], [-10.982, -7.549, 26.398], [-12.493, -10.154, 26.398], [-8.574, -14.495, 28.765], [-10.086, -17.1, 28.765], [-8.31, -9.285, 28.765], [-9.822, -11.89, 28.765], [-11.334, -14.495, 28.765], [-12.845, -17.1, 28.765], [-11.07, -9.285, 28.765], [-12.581, -11.89, 28.765], [-5.816, -14.495, 28.765], [-7.327, -17.1, 28.765], [-5.552, -9.285, 28.765], [-7.063, -11.89, 28.765]]}, "run_times": ["search of a film's placings with PET-MAD (144 atoms): 146 s on 16 vCPUs (AMD EPYC).", "r²SCAN+rVV10 relaxation of a slab, 5 runs (48 to 144 atoms): 44 to 367 s each on 16 vCPUs (AMD EPYC).", "r²SCAN+rVV10 levels of a slab (144 atoms): 169 s on 16 vCPUs (Intel Xeon)."]}